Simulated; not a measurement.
{"material": "amorphous As₁₇Ge₁₀Te₇₃", "family": "selector and phase-change alloys", "design": {"base": "Te", "second": "As", "second_percent": 17, "third": "Ge", "third_percent": 10, "fourth": null, "fourth_percent": 0}, "nominal_atomic_percent": {"As": 17.0, "Ge": 10.0, "Te": 73.0}, "method": "A learned potential (a NEP) cooled 6 melts of about 100 atoms (starting temperature 1200 K) at 0.7 K/ps, under 0.3 GPa, and another, PET-MAD, annealed them. r²SCAN+rVV10 then relaxed each glass's atoms and volume at 0 K. The melts were cooled under a load, which was chosen to bring six trial glasses near their measured densities. So fast a quench leaves more disorder than a real glass has, and the composition may really crystallise or unmix. The cells were relaxed in r²SCAN+rVV10 at one k-point, without spin, first by VASP and then more tightly by our DFT code, which moved a cell's atoms by up to 1.49 Å. The density, the neighbours, the spectrum and HSE06's levels are our DFT code's, of the cells as it left them. The moduli, the formation energy and any dielectric constant are VASP's, of the cells as VASP had left them. A cell counts as relaxed if no force is over 0.15 eV/Å. A learned potential proposes how the ions follow a strain or a field, and directions in which it slides are pinned. That can leave one cell's modulus a fifth too high. The moduli are Voigt's averages, an upper bound. Neighbours are counted within 0.4 Å of the sum of their covalent radii but not across four-membered rings, and their means are over the atoms. The mean bond length averages each kind of bond's median. The formation energy is from the elements' crystals and molecules, whose runs had their own cutoff and k-meshes, with no correction. The electrons' responses are plain r²SCAN's. The spectrum is our DFT code's, of independent electrons on a 2×2×2 mesh, with the empty bands raised by HSE06's shift. Tauc's line is fitted where α is 100,000 to 400,000 per cm. The index is at 1550 nm, from that spectrum alone. The index leaves out the defects' absorption, below the Tauc gap or under 0.25 eV in r²SCAN. A nearly gapless cell's index can be a fifth from the others'. The gap between a cell's HSE06 levels is left out where its gap at Γ in r²SCAN+rVV10 is under 0.25 eV, as such a cell may have a lower state with spin.", "check_against_measurements": {"summary": "Against measurements on chalcogenide films and glasses, this method's mean error, and its root-mean-square error in a change, were: density 3% low and 4% (32 cases, and 1 with no value); Young's modulus 14% low and 20% (32 cases); index 7% high and 11% (18 cases); dielectric constant κ 4% high and 24% (8 cases, and 2 with no value); Tauc gap 22% low and 29% (27 cases). Over amorphous materials of all sorts, they were 1% high and 2% for 50 bond lengths, and 1% high and 13% for 53 coordination numbers. Between like materials the Tauc gap did no better than predicting no change. There were too few cases to judge dielectric constant κ. No formation energy or thermal conductivity was compared. The check didn't have our DFT code's relaxation, spectra and levels, so the errors with those are untested.", "properties": {"density": {"bar": "met", "least_change_taken_as_resolved": "10%"}, "Young's modulus": {"bar": "missed, with an error in a change of 20%, against a bar of 13% and 44% for predicting no change", "least_change_taken_as_resolved": "22%"}, "refractive index": {"bar": "missed, with an error in a change of 11%, against a bar of 3.5% and 22% for predicting no change", "least_change_taken_as_resolved": "13%"}, "mean bond length": {"bar": "missed, with an error in a change of 2.7% among films, against a bar of 2% and 22% for predicting no change", "least_change_taken_as_resolved": "4%"}, "mean coordination number": {"bar": "missed, with an error in a change of 13% (15% among films), against a bar of 10% and 69% for predicting no change", "least_change_taken_as_resolved": "17%"}}, "failed": {"Tauc gap, between like materials": "an error in a change of 29%, against a bar of 9% and 24% for predicting no change"}}, "density_g_per_cm3": {"mean": 5.488, "standard_error": 0.038, "cells": 6}, "youngs_modulus_gpa": null, "refractive_index": {"mean": 4.468, "standard_error": 0.096, "cells": 6}, "tauc_gap_ev": {"mean": 0.614, "standard_error": 0.044, "cells": 6}, "mean_coordination": {"mean": 2.49, "standard_error": 0.033, "cells": 6}, "mean_bond_length_angstrom": {"mean": 2.697, "standard_error": 0.004, "cells": 6}, "formation_energy_ev_per_atom": {"mean": 0.096, "standard_error": 0.001, "cells": 6}, "reuss_lower_bound_on_youngs_modulus_gpa": null, "neighbours": {"As": {"As": {"number": 0.686, "median_distance_angstrom": 2.504}, "Ge": {"number": 0.225, "median_distance_angstrom": 2.477}, "Te": {"number": 2.088, "median_distance_angstrom": 2.642}}, "Ge": {"As": {"number": 0.383, "median_distance_angstrom": 2.477}, "Te": {"number": 3.517, "median_distance_angstrom": 2.63}}, "Te": {"As": {"number": 0.486, "median_distance_angstrom": 2.642}, "Ge": {"number": 0.482, "median_distance_angstrom": 2.63}, "Te": {"number": 1.21, "median_distance_angstrom": 2.84}}}, "spectrum": {"note": "Near and below the gap it includes the defect states that so fast a quench leaves. There one cell's transition can dominate, and so coarse a mesh can exaggerate it. Points that those lowest transitions dominate are left out.", "photon_energy_ev": [0.1, 1.1, 1.6, 2.1, 2.6, 3.1, 3.6], "epsilon_2": [0.0, 7.854, 13.965, 17.313, 16.988, 14.886, 12.412]}, "each_cells_hse06_gap_between_levels_at_gamma_ev": null, "hse06_shift_of_the_spectrum_ev": 0.285, "each_cells_refractive_index": [4.386, 4.902, 4.438, 4.508, 4.418, 4.241], "notes_on_the_results": {"why_null": "Values of each_cells_hse06_gap_between_levels_at_gamma_ev, youngs_modulus_gpa and reuss_lower_bound_on_youngs_modulus_gpa that aren't known to be sound are left out.", "remarks": ["Cell 1 gave no response to a field. As VASP had left it, its gap in r²SCAN is under 0.25 eV, which is too narrow for a finite field.", "Cell 2 gave no response to a field. As VASP had left it, its gap in r²SCAN is under 0.25 eV, which is too narrow for a finite field.", "Cell 4 gave no response to a field. As VASP had left it, its gap in r²SCAN is under 0.25 eV, which is too narrow for a finite field.", "HSE06's highest filled and lowest empty levels at Γ may be a defect's.", "HSE06's shift is how much further apart it puts the six levels on each side of the gap, on average, than r²SCAN does.", "Tauc's line is fitted to the cells' mean r²SCAN spectrum of independent electrons, raised by HSE06's shift, where α is 100,000 to 400,000 cm⁻¹.", "The cells that have a spectrum have a mean density of 5.488 g/cm³.", "These cells' mean spectrum absorbs at the index's wavelength (α is about 50,000 cm⁻¹), so that figure is the real part."]}, "run_times": ["melt and quench on a learned NEP in LAMMPS, and an anneal on PET-MAD-S 1.6, 6 runs (97 to 103 atoms): 649 to 767 s each on 4 vCPUs (Intel Xeon).", "r²SCAN+rVV10 relaxation in our DFT code, 6 runs (97 to 103 atoms): 74 to 781 s each on 8 vCPUs (AMD EPYC, Intel Xeon).", "r²SCAN optical spectrum and HSE06 levels in our DFT code, 6 runs (97 to 103 atoms): 119 to 256 s each on 16 vCPUs (AMD EPYC, Intel Xeon)."]}